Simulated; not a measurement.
{"formula": "Pt3Bi2S2", "space_group": "C2/m", "property": "electric field gradients and quadrupole couplings", "method": {"name": "r²SCAN", "program": "dft", "known_error": "In our tests on 74 crystals, 83 quadrupole couplings of various elements lay typically 10% from the measured ones, and within 25% four times in five, though small ones can be far off."}, "notes": ["The gradients are for atoms at rest. Vzz is the tensor's principal value of largest size. A coupling is the size of eQVzz/h, for the isotope's tabulated quadrupole moment Q (Stone, IAEA, INDC(NDS)-0833, 2021, and for Bi arXiv:2503.19488). A site's number counts its element's sites in the structure's order. The gradients are calculated with harder PAW data than usual, which can change the gradients at elements other than Bi by about a tenth.", "Spin–orbit coupling is left out, which can move the gradients at and beside Pt and Bi. In our tests it moved some heavy elements' by next to nothing, and Bi's in Bi₂Se₃ by over half."], "caution": "Some of these results are doubtful; see the notes after them.", "structure": {"cell": {"a": 11.655, "b": 8.945, "c": 8.414, "beta": 134.89}, "sites": [["Pt", "4e", 0.25, 0.25, 0], ["Pt", "4g", 0, 0.2359, 0], ["Pt", "4i", 0.2057, 0, 0.6615], ["Bi", "4i", 0.0242, 0, 0.7926], ["Bi", "4i", 0.4943, 0, 0.2102], ["S", "8j", 0.218, 0.2596, 0.692]], "relaxed_in": "r²SCAN", "starting_structure": "a guess, made by putting other elements into another crystal's structure, and relaxing or resizing it with learned potentials"}, "values": {"sites": {"Pt1": {"Vzz_1e21_V_per_m2": null}, "Pt2": {"Vzz_1e21_V_per_m2": null}, "Pt3": {"Vzz_1e21_V_per_m2": null}, "Bi1": {"Vzz_1e21_V_per_m2": -15.1, "asymmetry": 0.67, "Vzz_axis": "at 13° to its shortest bond (to Pt)", "isotope": "209Bi", "quadrupole_coupling_size_MHz": 154, "highest_NQR_line_MHz": 24.7}, "Bi2": {"Vzz_1e21_V_per_m2": 26.1, "asymmetry": 0.52, "Vzz_axis": "at 84° to its shortest bond (to Pt)", "isotope": "209Bi", "quadrupole_coupling_size_MHz": 266, "highest_NQR_line_MHz": 43.4}, "S": {"Vzz_1e21_V_per_m2": -3.42, "asymmetry": 0.35, "isotope": "33S", "quadrupole_coupling_size_MHz": 5.74, "highest_NQR_line_MHz": 2.93}}}, "ground_state": {"method": "r²SCAN", "program": "dft", "energy_above_hull_meV_per_atom": 68, "magnetic_order": "none"}, "notes_on_the_results": {"notes": ["In 10²¹ V/m², Vzz comes out as −26.2 (asymmetry 0.40) at Pt1, −25.6 (asymmetry 0.46) at Pt2 and −34.7 (asymmetry 0.02) at Pt3. That isn't given as a value, since it's what is left of large parts that cancel, on which our codes have disagreed.", "At Bi1, a coarser mesh of k-points changes the gradient by 8%.", "By Löwdin's projections, Bi1's p orbital along the axis of Vzz holds 0.99 electrons, and the two across it 0.98 each on average; Bi2's p orbital along the axis of Vzz holds 0.89 electrons, and the two across it 0.98 each on average. These counts move charge from anions to cations, so they compare only between sites with like neighbours, and to about 0.03 electron. In our tests an imbalance of under 0.2 electron followed the gradient poorly.", "At S, a coarser mesh of k-points may change the gradient by up to a quarter, or by 0.04 × 10²¹ V/m² where it is small.", "The remaining notes are on the crystal's structure and ground state.", "Another structure of this formula, a measured one (COD 7128637) in space group I2_13, lies 18 meV per atom below the crystal.", "Spin–orbit coupling takes the ground state's density of states at the Fermi level from 0.23 to 0.30 per eV per atom."]}, "run_times": {"this_property": ["r²SCAN single point with electric field gradients, 2 runs (14 atoms, 800 eV cutoff): 45 s (288 k-points) and 70 s (588 k-points) on 16 vCPUs (Intel Xeon).", "r²SCAN single point (14 atoms, 288 k-points): 33 s on 16 vCPUs (Intel Xeon).", "Together these used 39 vCPU-minutes."]}}